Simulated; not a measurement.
{"formula": "HfZrO4", "space_group": "P-4m2", "property": "core-level binding energy in X-ray photoemission", "of": {"line": "Hf 4f7/2"}, "method": {"name": "HSE06 without the valence electrons' spin–orbit coupling, with a core electron taken out of one atom in a supercell of 48 atoms, and the valence electrons relaxed (ΔSCF)", "program": "dft", "known_error": "In our tests without moments, this calculation in HSE06 put 15 measured lines of elements past Ti too low by 0.4 to 2.8 eV, so only differences between one element's crystals should be set against measurements."}, "notes": ["The hole leaves the supercell charged. The DFT code adds 0.52 eV for its periodic images, with the electrons' permittivity of 4.5 to 5.1 that it gives in r²SCAN.", "Counted from the valence band's top, an energy tells as much of that top as of the atom's charge, and a spectrum that is counted from the Fermi level would lie higher.", "The energies are the calculation's own, with no measured line to set their scale. In the supercell, the DFT code's search for a lower state of the electrons was off. Satellites, vibrations and surfaces are left out.", "The remaining notes are on the crystal's structure and ground state.", "The gap in r²SCAN is typically 20 to 30% too narrow, by our tests."], "values": {"binding_energy_from_the_valence_band_top_eV": 13.51, "counted_from": "the valence band's top"}, "structure": {"cell": {"a": 3.589, "c": 5.215}, "sites": [["Hf", "1a", 0, 0, 0], ["Zr", "1c", 0.5, 0.5, 0.5], ["O", "2g", 0, 0.5, 0.1951], ["O", "2g", 0, 0.5, 0.6979]], "relaxed_in": "r²SCAN", "starting_structure": "an ordered model of a disordered alloy, made by putting other elements into a structure from the Materials Project or the Crystallography Open Database and relaxing it with the learned potential PET-OMat"}, "ground_state": {"method": "r²SCAN", "program": "dft", "energy_above_hull_meV_per_atom": 38, "magnetic_order": "none"}, "notes_on_the_results": {"notes": ["The same calculation in plain r²SCAN gives 14.76 eV. Part of that difference is the core's own, and alike in all of the element's crystals."]}, "run_times": {"this_property": ["HSE06 single point (6 atoms, 64 k-points): 8 s on 16 vCPUs (AMD EPYC).", "r²SCAN DFPT permittivity and Born charges with their ground state (6 atoms, 150 k-points, further k-points of its own for the field's response): 7 s on 4 vCPUs (AMD EPYC).", "pydefect, image-charge correction: 2 s on 4 vCPUs (Intel Xeon).", "HSE06 ΔSCF core-level binding energy from a ground state and a spin-polarised core-hole run (48 atoms, 2×2×2 k-mesh): 6.8 min on 16 vCPUs (AMD EPYC).", "r²SCAN single point (6 atoms, 64 k-points): 4 s on 4 vCPUs (AMD EPYC).", "r²SCAN ΔSCF core-level binding energy from a ground state and a spin-polarised core-hole run (48 atoms, 2×2×2 k-mesh): 24 s on 16 vCPUs (AMD EPYC).", "Together these used 2.0 vCPU-hours."]}}